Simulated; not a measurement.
{"formula": "MgRu2O6", "space_group": "P-31m", "property": "effective masses", "method": {"name": "r²SCAN without spin–orbit coupling or phonons, as the bare bands' conductivity masses, averaged over each edge's carriers at 300 K", "program": "The DFT code and BoltzTraP2 26.3.1", "known_error": "We have no test on magnets, whose masses depend strongly on the functional."}, "notes": ["A carrier's mass is the harmonic mean over directions.", "The distance to the next band is the least at one k-point, among the states within 0.1 eV of the edge.", "The moments are held in their order, which a real crystal may have lost at 300 K. Another order, even of nearly the same energy, can halve or double a heavy mass.", "The remaining notes are on the crystal's structure and ground state.", "r²SCAN can choose the wrong magnetic order, or give one to a crystal that really has none."], "caution": "Some of these results are doubtful; see the notes after them.", "values": {"electron_mass_mₑ": 2.1, "electron_masses_by_direction_mₑ": {"in the ab plane": 1.6, "along c": 5.7}, "electron_density_of_states_mass_mₑ": 3.6, "effective_density_of_conduction_states_at_300_K_per_cm3": 1.7e+20, "distance_to_the_next_conduction_band_of_its_spin_eV": 0.01, "hole_mass_mₑ": 2.4, "hole_masses_by_direction_mₑ": {"in the ab plane": 3.8, "along c": 1.4}, "hole_density_of_states_mass_mₑ": 6.8, "effective_density_of_valence_states_at_300_K_per_cm3": 4.4e+20, "distance_to_the_next_valence_band_of_its_spin_eV": 0.0}, "structure": {"cell": {"a": 5.033, "c": 4.483}, "sites": [["Mg", "1a", 0, 0, 0], ["Ru", "2d", "1/3", "2/3", 0.5], ["O", "6k", 0.3513, 0, 0.2651]], "relaxed_in": "r²SCAN", "starting_structure": "a guess, made by putting other elements into another crystal's structure, and relaxing or resizing it with learned potentials"}, "ground_state": {"method": "r²SCAN", "program": "dft", "energy_above_hull_meV_per_atom": 50, "magnetic_order": "antiferromagnetic"}, "notes_on_the_results": {"notes": ["The gap of these bands, 0.79 eV, is well under HSE06's, 1.98, so their edges may be other states than the real ones, or have other shapes.", "The magnetic cell is twice as large as the crystal's primitive cell. That folds the bands, so the next band can be the same one, brought from another wavevector.", "The remaining notes are on the crystal's structure and ground state.", "The crystal lies 50 meV per atom above another structure of this formula, one from OQMD in space group P4_2/mnm.", "Without a U, the gap in r²SCAN of a compound with moments on an open d shell can be several times too narrow.", "The ground state leaves out spin–orbit coupling, which is strong on Ru, and can change or remove the moments, and with them the order and any gap."]}, "run_times": {"this_property": ["r²SCAN single point with band energies, 6 runs (18 atoms, 324 k-points, spin-polarised): from 11 s (bands at 2 k-points) to 39 s (bands at 320 k-points) on 16 vCPUs (AMD EPYC), summing to 2.5 min.", "BoltzTraP2, band interpolation and Boltzmann transport (18 atoms, 16 bands, 389 irreducible k-points): 11 s on 4 vCPUs (AMD EPYC).", "Together these used 41 vCPU-minutes."]}}